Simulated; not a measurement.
{"formula": "La6Ir3Au", "space_group": "P2_1/m", "property": "Bader charges", "method": {"name": "r²SCAN, with Bader's analysis of the density", "program": "our DFT code", "known_error": "In our tests on over 100 crystals, our DFT code's and VASP's mean charges of an element differed by 0.01 e in the median, and by about 0.3 e at most, in perchlorates, where our DFT code's match a calculation with all the electrons."}, "notes": ["Sites are numbered by element in the order of the structure's list, and are given only where an element's atoms differ by 0.05 e or more.", "A Bader charge is not an oxidation state: in a salt it's usually smaller, and in an alloy it also counts how the atoms share the space.", "Our own script averages the atoms' charges, and gives any maximum of the density on a bond between two like atoms of a non-metal or metalloid to those atoms.", "Electrons between the atoms, as in an electride, count as an atom's unless the density has a maximum there.", "The values leave out spin–orbit coupling."], "values": {"mean_charges_e": {"La": 1.29, "Ir": -2.06, "Au": -1.57}, "charges_of_unlike_sites_e": {"La1": 1.38, "La2": 1.32, "La3": 1.32, "La4": 1.31, "La5": 1.25, "La6": 1.16, "Ir1": -2.04, "Ir2": -2.02, "Ir3": -2.12}, "mean_basin_volumes_Å3": {"La": 26.0, "Ir": 35.3, "Au": 37.8}}, "structure": {"cell": {"a": 12.143, "b": 4.26, "c": 12.304, "beta": 109.8}, "sites": [["La", "2e", 0.0474, 0.25, 0.3787], ["La", "2e", 0.2371, 0.25, 0.7831], ["La", "2e", 0.4068, 0.25, 0.5685], ["La", "2e", 0.4455, 0.25, 0.1043], ["La", "2e", 0.7369, 0.25, 0.7331], ["La", "2e", 0.9044, 0.25, 0.0513], ["Ir", "2e", 0.4221, 0.25, 0.3393], ["Ir", "2e", 0.6692, 0.25, 0.051], ["Ir", "2e", 0.9964, 0.25, 0.7941], ["Au", "2e", 0.8034, 0.25, 0.4349]], "relaxed_in": "r²SCAN", "starting_structure": "a calculated one from the Alexandria database"}, "ground_state": {"method": "r²SCAN", "program": "our DFT code", "energy_above_hull_meV_per_atom": 2, "magnetic_order": "none"}, "run_times": {"this_property": ["Our DFT code, r²SCAN single point with Bader charges (20 atoms, 144 k-points): 39 s on 16 vCPUs (AMD EPYC)."]}}